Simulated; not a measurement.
{"formula": "V2W3Cr4", "space_group": "P-3m1", "property": "electric field gradients and quadrupole couplings", "method": {"name": "r²SCAN", "program": "dft", "known_error": "In our tests on 74 crystals, none a known magnet or with a U, 83 quadrupole couplings lay typically 10% from the measured ones, but small ones can be far off, and in four salts with nearly degenerate d orbitals Fe's Mössbauer splittings were mostly 1.6 to 3 times too large."}, "notes": ["Spin–orbit coupling is left out, which can move the gradients at and beside W. In our tests it moved some heavy elements' by next to nothing, and Bi's in Bi₂Se₃ by over half.", "The gradients are those of the magnetic state, whose order, uneven filling of the orbitals or slight distortion can give a site a gradient or an asymmetry that the structure's symmetry forbids.", "The remaining notes are on the crystal's structure and ground state.", "r²SCAN puts the magnetic metals Cr, Fe and Co too low in energy beside many of their compounds, so one that has been made can seem unstable, most of all where that element is among its competing phases.", "r²SCAN can give a metal moments that are too large, or that the real one lacks, and can choose the wrong order."], "caution": "Some of these results are doubtful; see the notes after them.", "structure": {"cell": {"a": 4.234, "c": 7.819}, "sites": [["V", "2d", "1/3", "2/3", 0.2152], ["W", "1a", 0, 0, 0], ["W", "2d", "1/3", "2/3", 0.563], ["Cr", "2c", 0, 0, 0.332], ["Cr", "2d", "1/3", "2/3", 0.8902]], "relaxed_in": "r²SCAN", "starting_structure": "a calculated one from the Alexandria database"}, "values": {"sites": null}, "ground_state": {"method": "r²SCAN", "program": "dft", "energy_above_hull_meV_per_atom": 119, "magnetic_order": "antiferromagnetic"}, "notes_on_the_results": {"notes": ["The gradients are for atoms at rest. Vzz is the tensor's principal value of largest size, in 10²¹ V/m², and η its asymmetry. C_Q is the size of eQVzz/h, for ⁵¹V, which has spin 7/2 and Q = −52 mb (Stone, IAEA, INDC(NDS)-0833, 2021). A site's number counts its element's sites in the structure's order. None is given as a value, since a gradient at V didn't settle.", "The gradient at V didn't settle, since its Vzz of about +0.09 changes by 0.05 on a coarser mesh of k-points.", "Vzz at other sites: W1 +0.35, W2 +1.73, Cr1 +0.35, Cr2 +0.23. Vzz at W1 is unsure, since it changes much with the k-points.", "At another element's site that isn't called unsure, a coarser mesh of k-points may change the gradient by up to a quarter, or by 0.04 × 10²¹ V/m² where it is small."]}, "run_times": {"this_property": ["r²SCAN single point with electric field gradients, 2 runs (18 atoms, spin-polarised): 49 s (450 k-points) and 72 s (900 k-points) on 16 vCPUs (AMD EPYC)."]}}